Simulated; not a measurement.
{"formula": "NaCeOsH6", "space_group": "F-43m", "property": "Bader charges", "method": {"name": "r²SCAN, with Bader's analysis of the density", "program": "our DFT code", "known_error": "In our tests on over 100 crystals, our DFT code's and VASP's mean charges of an element differed by 0.01 e in the median, and by about 0.3 e at most, in perchlorates, where our DFT code's match a calculation with all the electrons."}, "notes": ["A Bader charge is not an oxidation state: in a salt it's usually smaller, and in an alloy it also counts how the atoms share the space.", "Our own script averages the atoms' charges, and gives any maximum of the density on a bond between two like atoms of a non-metal or metalloid to those atoms.", "The values leave out spin–orbit coupling.", "The remaining notes are on the crystal's structure and ground state.", "r²SCAN leaves the 4f electron of trivalent Ce at the Fermi level, which can make an insulator a metal. A partly filled 4f shell has several states in r²SCAN, and a calculation can end in one that is up to 0.1 eV per atom above the lowest.", "r²SCAN can choose the wrong magnetic order, or give one to a crystal that really has none."], "caution": "The crystal's structure or ground state is in some doubt; see the notes after the results.", "values": {"mean_charges_e": {"Na": 0.84, "Ce": 1.86, "Os": 0.04, "H": -0.46}, "mean_basin_volumes_Å3": {"Na": 8.6, "Ce": 19.9, "Os": 18.6, "H": 8.1}}, "structure": {"cell": {"a": 7.258}, "sites": [["Na", "4a", 0, 0, 0], ["Ce", "4b", 0.5, 0.5, 0.5], ["Os", "4c", 0.25, 0.25, 0.25], ["H", "24g", 0.0138, 0.25, 0.25]], "relaxed_in": "r²SCAN", "starting_structure": "a calculated one, made by putting other elements into a structure from the Materials Project or the Crystallography Open Database and relaxing it with the learned potential PET-OMat"}, "ground_state": {"method": "r²SCAN", "program": "our DFT code", "energy_above_hull_meV_per_atom": 0, "magnetic_order": "ferromagnetic", "kind_of_order_is_decided_in_this_method": false}, "notes_on_the_results": {"notes": ["The remaining notes are on the crystal's structure and ground state.", "The magnetic order is undecided, since the lowest states are too close to rank with confidence.", "The gap depends on the order: in r²SCAN and on the same k-points, another state, with opposed spins and no net moment, has a gap that is 0.05 eV wider.", "Beside the open 4f shell of trivalent Ce, the gap in r²SCAN usually opens at the 4f levels, and one of this size was typically a third of HSE06's in our tests."]}, "run_times": {"this_property": ["Our DFT code, r²SCAN single point with Bader charges (9 atoms, 8×8×8 k-mesh, spin-polarised): 41 s on 4 vCPUs (Intel Xeon)."]}}